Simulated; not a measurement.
{"material": "Sn(100) on V-ended SrVO₃(001) (cubic perovskite structure)", "family": "metal films on metallic oxides", "design": {"metal": "Sn(100)", "substrate": "SrVO3(001):V"}, "interface": "Sn(100) on V-ended SrVO₃(001) (cubic perovskite structure)", "metal_structure": "β-tin", "model": "A clean film on a clean face, at 0 K. It is strained to a common cell with at least six of its atoms to a layer, and never to a smaller one or a multiple of that, even where the two lattices match, so it usually meets the face at many different sites. The work of adhesion is the work to part them, or twice the metal's surface energy if that is less. The contact angle follows from it by the Young–Dupré equation.", "method": "r²SCAN+rVV10 with PAW at 450 eV, in the DFT code. The learned potential PET-MAD searched for the face's reconstruction and the film's placing, and DFT relaxed the lowest that it found, with the ceramic's lower half held and the film's outer layers rigid. There is no dipole correction. Each material's crystal and surface energy, and an insulator's band edges, were calculated once beforehand, and aren't among this design's timed runs.", "check_against_measurements": {"summary": "No measurement of wetting was found for these crystals, so the values are unchecked. On insulating oxides and halides, the same method's changes were 0.73 J/m² off, against 0.84 for predicting none.", "properties": {}}, "warnings": ["This face's ending names its highest atoms, or an ionic crystal's highest cation, which needn't make up its whole outer plane."], "caution": "Some of these results are doubtful; see the notes after them.", "work_of_adhesion_J_per_m2": 0.78, "work_to_part_J_per_m2": 0.78, "work_to_part_before_sides_relax_J_per_m2": 1.04, "work_to_part_by_PET_MAD_J_per_m2": 0.25, "contact_angle_degrees": 72, "metal_surface_energy_J_per_m2": 0.59, "ceramic_surface_energy_mean_of_both_faces_J_per_m2": 1.51, "first_layer_above_highest_ceramic_atom_angstrom": 2.62, "first_layer_to_nearest_ceramic_atom": {"Sn–Sr": {"least_angstrom": 4.46, "mean_angstrom": 4.87}, "Sn–O": {"least_angstrom": 2.15, "mean_angstrom": 2.97}, "Sn–V": {"least_angstrom": 2.98, "mean_angstrom": 3.23}}, "in_the_top_angstrom_of_a_cell_of_the_bare_face": "2 O and 1 V", "area_angstrom2": 72.9, "film_principal_strains": [0.0289, -0.0433], "angle_as_laid_between_film_shortest_in_plane_bond_and_face_shortest_repeat_degrees": 4.4, "k_mesh": [3, 3, 1], "crystals": ["SrVO₃ is indexed in Pm-3m, with a = 3.818 Å, as DFT relaxed it. It started from the Crystallography Open Database's entry 1512117, which PET-MAD relaxed first."], "structure_relaxed_by_PET_MAD": {"cell_angstrom": [[3.818, 7.636, 0.0], [-7.636, 3.818, 0.0], [0.0, 0.0, 32.353]], "elements": ["Sr", "Sr", "Sr", "Sr", "Sr", "O", "O", "O", "O", "O", "V", "V", "V", "V", "V", "O", "O", "O", "O", "O", "O", "O", "O", "O", "O", "Sr", "Sr", "Sr", "Sr", "Sr", "O", "O", "O", "O", "O", "V", "V", "V", "V", "V", "O", "O", "O", "O", "O", "O", "O", "O", "O", "O", "Sr", "Sr", "Sr", "Sr", "Sr", "O", "O", "O", "O", "O", "V", "V", "V", "V", "V", "O", "O", "O", "O", "O", "O", "O", "O", "O", "O", "Sn", "Sn", "Sn", "Sn", "Sn", "Sn", "Sn", "Sn", "Sn", "Sn", "Sn", "Sn", "Sn", "Sn", "Sn", "Sn", "Sn", "Sn", "Sn", "Sn", "Sn", "Sn", "Sn", "Sn", "Sn", "Sn", "Sn", "Sn", "Sn", "Sn", "Sn", "Sn"], "positions_angstrom": [[-3.818, 3.818, 5.658], [-3.818, 7.636, 5.658], [0.0, 0.0, 5.658], [0.0, 3.818, 5.658], [0.0, 7.636, 5.658], [-1.909, 5.727, 5.5], [-1.909, 9.545, 5.5], [-5.726, 5.727, 5.5], [1.909, 5.727, 5.5], [-1.909, 1.909, 5.5], [-1.908, 5.727, 7.398], [-1.908, 9.545, 7.398], [-5.726, 5.727, 7.398], [1.909, 5.727, 7.398], [-1.908, 1.909, 7.398], [-3.818, 5.727, 7.411], [-3.818, 9.545, 7.411], [0.0, 1.909, 7.411], [0.0, 5.727, 7.411], [-3.818, 1.909, 7.411], [-1.908, 3.818, 7.411], [-1.908, 7.636, 7.411], [-5.726, 3.818, 7.411], [-5.726, 7.636, 7.411], [1.909, 7.636, 7.411], [-3.818, 3.818, 9.326], [-3.818, 7.636, 9.326], [0.0, 0.0, 9.326], [0.0, 3.818, 9.326], [0.0, 7.636, 9.326], [-1.909, 5.727, 9.326], [-1.909, 9.545, 9.326], [-5.727, 5.727, 9.326], [1.909, 5.727, 9.326], [-1.909, 1.909, 9.326], [-1.91, 5.728, 11.237], [-1.911, 9.542, 11.235], [-5.729, 5.727, 11.235], [1.907, 5.726, 11.253], [-1.908, 1.906, 11.236], [-3.821, 5.725, 11.258], [-3.814, 9.547, 11.246], [-0.0, 1.908, 11.237], [-0.003, 5.723, 11.247], [-3.816, 1.909, 11.259], [-1.91, 3.82, 11.26], [-1.909, 7.636, 11.235], [-5.725, 3.813, 11.26], [1.913, 3.814, 11.246], [1.905, 7.637, 11.245], [-3.82, 3.815, 13.166], [-3.794, 7.652, 13.191], [-7.652, 3.843, 13.193], [0.011, 3.789, 13.191], [-0.029, 7.62, 13.191], [-1.913, 5.772, 13.187], [-1.91, 9.494, 13.192], [-5.766, 5.723, 13.185], [1.91, 5.724, 13.143], [-1.87, 1.905, 13.182], [-1.83, 5.605, 15.012], [-2.002, 9.666, 15.015], [-5.603, 5.817, 15.006], [1.899, 5.73, 15.003], [-2.037, 1.823, 15.005], [-3.833, 5.71, 15.073], [-3.82, 9.582, 15.048], [0.0, 1.907, 15.252], [0.003, 5.687, 15.039], [-3.801, 1.923, 15.071], [-1.926, 3.828, 15.064], [-1.906, 7.628, 15.291], [-5.709, 3.8, 15.072], [-5.69, 7.635, 15.045], [1.87, 7.63, 15.043], [3.824, 9.544, 17.444], [0.972, 8.587, 18.179], [-0.931, 14.319, 18.212], [1.923, 15.279, 17.484], [2.845, 12.362, 18.066], [-0.025, 11.436, 18.157], [5.705, 13.342, 18.023], [-2.886, 10.536, 18.111], [4.528, 12.962, 20.856], [1.665, 11.989, 20.87], [3.572, 6.247, 20.89], [-1.202, 11.04, 20.96], [5.111, 9.961, 20.917], [2.282, 9.012, 20.906], [0.379, 14.732, 20.982], [3.199, 15.697, 20.985], [4.339, 9.693, 23.919], [1.476, 8.738, 23.919], [-0.434, 14.465, 23.919], [2.43, 15.42, 23.919], [2.668, 12.318, 23.919], [-0.195, 11.363, 23.919], [5.532, 13.272, 23.919], [-3.058, 10.409, 23.919], [4.816, 13.034, 26.853], [1.953, 12.079, 26.853], [3.862, 6.352, 26.853], [-0.911, 11.125, 26.853], [5.055, 9.932, 26.853], [2.191, 8.977, 26.853], [0.282, 14.704, 26.853], [3.146, 15.658, 26.853]]}, "structure_relaxed_by_DFT": {"cell_angstrom": [[3.818, 7.636, 0.0], [-7.636, 3.818, 0.0], [0.0, 0.0, 32.353]], "elements": ["Sr", "Sr", "Sr", "Sr", "Sr", "O", "O", "O", "O", "O", "V", "V", "V", "V", "V", "O", "O", "O", "O", "O", "O", "O", "O", "O", "O", "Sr", "Sr", "Sr", "Sr", "Sr", "O", "O", "O", "O", "O", "V", "V", "V", "V", "V", "O", "O", "O", "O", "O", "O", "O", "O", "O", "O", "Sr", "Sr", "Sr", "Sr", "Sr", "O", "O", "O", "O", "O", "V", "V", "V", "V", "V", "O", "O", "O", "O", "O", "O", "O", "O", "O", "O", "Sn", "Sn", "Sn", "Sn", "Sn", "Sn", "Sn", "Sn", "Sn", "Sn", "Sn", "Sn", "Sn", "Sn", "Sn", "Sn", "Sn", "Sn", "Sn", "Sn", "Sn", "Sn", "Sn", "Sn", "Sn", "Sn", "Sn", "Sn", "Sn", "Sn", "Sn", "Sn"], "positions_angstrom": [[-3.818, 3.818, 5.658], [-3.818, 7.636, 5.658], [0.0, 0.0, 5.658], [0.0, 3.818, 5.658], [0.0, 7.636, 5.658], [-1.909, 5.727, 5.5], [-1.909, 9.545, 5.5], [-5.726, 5.727, 5.5], [1.909, 5.727, 5.5], [-1.909, 1.909, 5.5], [-1.908, 5.727, 7.398], [-1.908, 9.545, 7.398], [-5.726, 5.727, 7.398], [1.909, 5.727, 7.398], [-1.908, 1.909, 7.398], [-3.818, 5.727, 7.411], [-3.818, 9.545, 7.411], [0.0, 1.909, 7.411], [0.0, 5.727, 7.411], [-3.818, 1.909, 7.411], [-1.908, 3.818, 7.411], [-1.908, 7.636, 7.411], [-5.726, 3.818, 7.411], [-5.726, 7.636, 7.411], [1.909, 7.636, 7.411], [-3.818, 3.818, 9.326], [-3.818, 7.636, 9.326], [0.0, 0.0, 9.326], [0.0, 3.818, 9.326], [0.0, 7.636, 9.326], [-1.909, 5.727, 9.326], [-1.909, 9.545, 9.326], [-5.727, 5.727, 9.326], [1.909, 5.727, 9.326], [-1.909, 1.909, 9.326], [-1.912, 5.724, 11.223], [-1.919, 9.545, 11.221], [-5.729, 5.729, 11.22], [1.902, 5.724, 11.233], [-1.918, 1.901, 11.222], [-3.824, 5.724, 11.236], [-3.825, 9.546, 11.235], [-0.005, 1.907, 11.239], [-0.008, 5.722, 11.231], [-3.825, 1.908, 11.24], [-1.917, 3.815, 11.245], [-1.916, 7.636, 11.235], [-5.732, 3.816, 11.243], [1.906, 3.816, 11.232], [1.899, 7.632, 11.228], [-3.831, 3.819, 13.141], [-3.8, 7.649, 13.189], [-7.66, 3.847, 13.188], [0.002, 3.784, 13.188], [-0.047, 7.611, 13.187], [-1.921, 5.74, 13.146], [-1.927, 9.533, 13.157], [-5.733, 5.729, 13.152], [1.888, 5.722, 13.125], [-1.918, 1.885, 13.145], [-1.882, 5.598, 14.987], [-1.967, 9.665, 14.985], [-5.617, 5.781, 14.982], [1.897, 5.732, 14.982], [-2.058, 1.855, 14.972], [-3.8, 5.704, 15.05], [-3.851, 9.591, 15.023], [-0.009, 1.894, 15.118], [-0.021, 5.681, 15.022], [-3.866, 1.921, 15.044], [-1.948, 3.77, 15.007], [-1.935, 7.643, 15.168], [-5.717, 3.842, 15.041], [-5.698, 7.632, 15.03], [1.843, 7.623, 15.036], [3.718, 9.475, 17.267], [0.818, 8.526, 18.064], [-1.07, 14.252, 18.062], [1.789, 15.223, 17.319], [2.634, 12.249, 17.768], [-0.22, 11.357, 18.057], [5.461, 13.251, 17.947], [-3.135, 10.465, 17.821], [4.834, 13.051, 20.815], [1.958, 12.092, 20.678], [3.892, 6.35, 20.746], [-0.922, 11.132, 20.892], [5.346, 10.038, 20.83], [2.499, 9.082, 20.687], [0.609, 14.81, 20.806], [3.428, 15.772, 20.894], [4.376, 9.718, 23.717], [1.513, 8.763, 23.717], [-0.396, 14.49, 23.717], [2.467, 15.444, 23.717], [2.706, 12.342, 23.717], [-0.158, 11.388, 23.717], [5.569, 13.297, 23.717], [-3.021, 10.434, 23.717], [4.853, 13.058, 26.65], [1.99, 12.104, 26.65], [3.899, 6.377, 26.65], [-0.873, 11.149, 26.65], [5.092, 9.956, 26.65], [2.229, 9.002, 26.65], [0.32, 14.729, 26.65], [3.183, 15.683, 26.65]]}, "notes_on_the_results": {"known_limit": "There is no Hubbard U, and no spin unless the metal is a magnet, so the oxide's metal ions at the cut face may be poorly described. "}, "run_times": ["search of a film's placings with PET-MAD (107 atoms): 91 s on 16 vCPUs (AMD EPYC).", "r²SCAN+rVV10 relaxation of a slab, 5 runs (32 to 107 atoms): 54 to 517 s each on 16 vCPUs (AMD EPYC, Intel Xeon)."]}